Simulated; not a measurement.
{"formula": "NaGeTaO5", "space_group": "C2/c", "property": "Bader charges", "method": {"name": "r²SCAN, with Bader's analysis of the density", "program": "our DFT code", "known_error": "In our tests on over 100 crystals, our DFT code's and VASP's mean charges of an element differed by 0.01 e in the median, and by about 0.3 e at most, in perchlorates, where our DFT code's match a calculation with all the electrons."}, "notes": ["A Bader charge is not an oxidation state: in a salt it's usually smaller, and in an alloy it also counts how the atoms share the space.", "Our own script averages the atoms' charges, and gives any maximum of the density on a bond between two like atoms of a non-metal or metalloid to those atoms.", "The values leave out spin–orbit coupling.", "The remaining notes are on the crystal's structure and ground state.", "In a wide-gap oxide of Ti, V, Nb, Ta, Mo or W, the gap in r²SCAN is typically 0 to 15% below the measured edge of absorption, by our tests."], "structure": {"cell": {"a": 6.851, "b": 8.914, "c": 7.412, "beta": 114.89}, "sites": [["Na", "4e", 0, 0.3264, 0.25], ["Ge", "4e", 0, 0.6823, 0.25], ["Ta", "4a", 0, 0, 0], ["O", "4e", 0, 0.0665, 0.25], ["O", "8f", 0.0976, 0.2058, 0.6118], ["O", "8f", 0.1957, 0.4391, 0.911]], "relaxed_in": "r²SCAN", "starting_structure": "a measured one from the Crystallography Open Database"}, "values": {"mean_charges_e": {"Na": 0.9, "Ge": 2.51, "Ta": 3.1, "O": -1.3}, "mean_basin_volumes_Å3": {"Na": 8.8, "Ge": 7.8, "Ta": 8.9, "O": 15.4}}, "ground_state": {"method": "r²SCAN", "program": "our DFT code", "energy_above_hull_meV_per_atom": 0, "magnetic_order": "none"}, "run_times": {"this_property": ["Our DFT code, r²SCAN single point with Bader charges (16 atoms, 180 k-points): 8 s on 16 vCPUs (AMD EPYC)."]}}